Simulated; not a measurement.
{"formula": "RbLiSnO2", "space_group": "C2/m", "property": "relaxed structure and formation energy", "method": {"name": "r²SCAN+rVV10", "program": "dft", "known_error": "On layered crystals in our tests, it missed measured formation enthalpies by 0.08 eV per atom and volumes by 1.9% on average. Its competing phases and elements may have used any of our builds. Put on one zero, their energies agreed within 0.13 meV per atom in nine of ten, but about one magnetic run in fifty ended in another state."}, "notes": ["A learned potential took the relaxation's first steps, and DFT finished it. No distortion of lower symmetry was looked for, except any that an order of spins or orbitals brings, so the crystal may be unstable against one.", "The values with spin–orbit coupling rest on a further run, with no atom moved. All the others leave it out.", "The hull is built from a list of measured and predicted phases of these elements, in the same method. Most of those were relaxed by a learned potential and then loosely by DFT, which in a few left the potential's cell as it was.", "A label such as O1 counts that element's sites, in the structure's order.", "The formation energy is relative to bcc Rb, bcc Li, grey Sn and O₂ molecules.", "Our list of phases has no other structure of this formula, so none was compared.", "The gap in r²SCAN+rVV10 is typically 20 to 30% too narrow, by our tests."], "values": {"formation_energy_eV_per_atom": -1.692, "energy_above_hull_meV_per_atom": 53, "cohesive_energy_eV_per_atom": 4.02, "band_gap_eV": 2.34, "gap_is_direct": false, "least_direct_gap_eV": 2.75, "density_g_per_cm3": 4.42, "volume_Å3_per_atom": 18.28, "magnetic_order": "none", "formation_energy_with_spin_orbit_eV_per_atom": -1.689, "band_gap_with_spin_orbit_eV": 2.33, "least_direct_gap_with_spin_orbit_eV": 2.75, "dimensions_of_bonding": 2, "is_polar": false, "nearest_neighbours_Å": {"Li–O": 1.89, "Sn–O": 2.02, "Rb–O": 2.86}, "neighbours": {"Rb": "6 O (2 at 2.86, 2 at 3.01 and 2 at 3.44 Å), 3 Li (1 at 3.08 and 2 at 3.23 Å) and 2 Rb at 3.36 Å [1 more O at 3.68 Å]", "Li": "4 O (1 at 1.89, 2 at 1.92 and 1 at 1.97 Å) [LiO₄, with angles of 97, 105, 123 and 133°]", "Sn": "3 O (1 at 2.02 and 2 at 2.15 Å) [distorted SnO₃ trigonal pyramid]", "O1": "1 Li at 1.97 Å, 2 Sn at 2.15 Å and 4 Rb (2 at 3.01 and 2 at 3.44 Å)", "O2": "3 Li (1 at 1.89 and 2 at 1.92 Å), 1 Sn at 2.02 Å and 2 Rb at 2.86 Å"}, "shortest_distances_of_other_pairs_Å": {"Li–Li": 2.32, "Li–Sn": 2.76, "Sn–Sn": 3.36, "Rb–Sn": 3.53}, "lowest_mixture_of_other_formulas": [{"formula": "Rb2Li14Sn3O14", "space_group": "Immm", "share_of_atoms": 0.471, "formation_energy_eV_per_atom": -2.046, "structure_is_by_analogy": true}, {"formula": "Rb2Sn2O3", "space_group": "R-3m", "share_of_atoms": 0.4, "formation_energy_eV_per_atom": -1.618, "structure_is_from": "the Materials Project"}, {"formula": "Rb2SnO2", "space_group": "P2_12_12_1", "share_of_atoms": 0.071, "formation_energy_eV_per_atom": -1.568, "structure_is_from": "the Materials Project"}, {"formula": "RbSn", "space_group": "I4_1/acd", "share_of_atoms": 0.057, "formation_energy_eV_per_atom": -0.387, "structure_is_from": "the Materials Project"}], "energy_above_that_mixture_meV_per_atom": 53}, "structure": {"cell": {"a": 14.32, "b": 3.36, "c": 9.834, "beta": 129.39}, "sites": [["Rb", "4i", 0.0014, 0, 0.1925], ["Li", "4i", 0.2549, 0, 0.9232], ["Sn", "4i", 0.2993, 0, 0.3407], ["O", "4i", 0.32, 0, 0.7974], ["O", "4i", 0.3276, 0, 0.1638]], "relaxed_in": "r²SCAN+rVV10", "before_relaxation": {"source": "a calculated one, made by putting other elements into a structure from the Materials Project or the Crystallography Open Database and relaxing it with the learned potential PET-OMat", "space_group": "C2/m", "cell": {"a": 14.091, "b": 3.441, "c": 10.173, "beta": 125.11}, "sites": [["Rb", "4i", 0.0193, 0, 0.227], ["Li", "4i", 0.2577, 0, 0.9237], ["Sn", "4i", 0.3115, 0, 0.3378], ["O", "4i", 0.3035, 0, 0.7695], ["O", "4i", 0.3299, 0, 0.1522]]}}, "notes_on_the_results": {"notes": ["Through its 4 O, Li shares edges with 2 Li and 2 Sn, and corners with 2 Li (Li–O–Li 123°) and 1 Sn. Through its 3 O, Sn shares edges with 2 Li, and corners with 1 Li and 2 Sn (Sn–O–Sn 103°). That count leaves out Rb.", "The strongest bonds, judged by their lengths, form layers, and the shortest contact between those is Rb–Sn at 3.93 Å.", "No moments survive from a start with parallel spins.", "The band gap is indirect, from a point near k = (0, 0.37, 0) to Γ. The least direct gap lies at Γ. Here k is in the reciprocal axes of the conventional cell."]}, "run_times": {"relaxation_and_ground_state": ["r²SCAN+rVV10 single point, 3 runs (10 atoms): from 6 s (40 k-points) to 16 s (216 k-points) on 4 vCPUs (Intel Xeon), summing to 31 s.", "r²SCAN+rVV10 relaxation, 2 runs (10 atoms, 54 k-points): 7 s (2 steps) and 13 s (9 steps) on 4 vCPUs.", "r²SCAN+rVV10 single point with band energies, 3 runs (10 atoms, 54 k-points): from 5 s (bands at 15 k-points) to 10 s (bands at 106 k-points) on 4 vCPUs (AMD EPYC 9R45), summing to 21 s.", "r²SCAN+rVV10+SOC single point with band energies (10 atoms, 40 k-points, bands at 13 k-points): 16 s on 4 vCPUs (Intel Xeon).", "Together these used 5.9 vCPU-minutes."]}}